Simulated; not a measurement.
{"formula": "Rb2PbPu3O12", "space_group": "R-3m", "property": "refractive index and optical absorption", "method": {"name": "r²SCAN by independent particles, moved to HSE06's gap, without excitons, local fields, phonons or spin–orbit coupling", "program": "dft", "known_error": "We have no test on magnets, and in our tests on 54 other crystals with direct gaps over 1.2 eV, it missed the refractive index measured below the gap by 3% on average."}, "notes": ["Spin–orbit coupling, which is left out, splits a partly filled f shell, and may change the gap and this spectrum markedly.", "The onsets share the error of HSE06's gap. We have no test on such magnets, and in our tests on four magnetic dioxides of actinides HSE06 missed the measured gap by 0.3 eV on average.", "The remaining notes are on the crystal's structure and ground state.", "A partly filled 5f shell has several states in r²SCAN, and a calculation can end in one that is up to 0.1 eV per atom above the lowest, with another gap and another ranking of the magnetic orders.", "r²SCAN puts the filled 5f levels of plutonium too high and the empty ones too low, so the real gap may be much wider than r²SCAN's, as it was by 1.5 to 2 eV in our tests of three dioxides.", "The ground state's band edges weren't searched for again with spin–orbit coupling, so its gap with that may be too wide. The ground state's two gaps alone don't show whether spin–orbit coupling has inverted the bands.", "With spin–orbit coupling a gap in r²SCAN is usually too narrow, unless the bands are inverted, so it needn't be nearer the real one than the gap without.", "r²SCAN can choose the wrong magnetic order, or give one to a crystal that really has none."], "caution": "Some of these results are doubtful; see the notes after them.", "structure": {"cell": {"a": 8.023, "c": 16.638}, "sites": [["Rb", "6c", 0, 0, 0.395], ["Pb", "3a", 0, 0, 0], ["Pu", "9d", 0.5, 0, 0.5], ["O", "18h", 0.1257, 0.8743, 0.143], ["O", "18h", 0.1443, 0.8557, 0.7257]], "relaxed_in": "r²SCAN", "starting_structure": "a calculated one from the Alexandria database"}, "values": {"refractive_index_at_long_wavelengths": 2.15, "electronic_permittivity": 4.62, "refractive_index_at_589_nm": 2.28, "refractive_index_at_589_nm_by_polarisation": {"across c": 2.33, "along c": 2.18}, "birefringence_at_long_wavelengths": 0.078, "birefringence_at_589_nm": 0.202, "abbe_number": 7.5, "onset_of_direct_absorption_at_1_per_μm_eV": 2.79, "onset_above_band_gap_eV": 0.02, "onset_of_direct_absorption_at_10_per_μm_eV": 2.79, "direct_absorption_at_589_nm_per_μm": 0, "efficiency_of_an_ideal_solar_cell_0.5_μm_thick_by_direct_absorption_percent": 6.9}, "ground_state": {"method": "r²SCAN", "program": "dft", "energy_above_hull_meV_per_atom": 62, "magnetic_order": "antiferromagnetic", "kind_of_order_is_decided_in_this_method": false}, "notes_on_the_results": {"notes": ["Every transition is moved up by 1.63 eV, which makes the least direct gap 2.79 eV, as in HSE06. That is also its band gap, to within 0.02 eV.", "The transition across r²SCAN's least direct gap is forbidden or nearly so: its Kane energy 2|p|²/m is under 0.01 eV. No transition at that point up to 3.0 eV higher has a mean Kane energy of 1 eV. But absorption is strong just above that gap, so the transition across the least direct gap doesn't describe the edge.", "Some polarisation reaches 1 per μm at 2.79 eV, and at 3.63 eV all of them do, a spread of 0.84 eV. By axis, it is first reached at 2.79 eV across c and 3.63 eV along c. In between, the strongest absorption falls back to 1.8 per μm, at 3.16 eV.", "Up to 10 eV, the mean ε₂, smoothed by 0.1 eV, has peaks of 4.9 at 4.0 eV and 4.0 at 7.1 eV.", "Sunlight (AM1.5G) offers 3.3 mA/cm² above the band gap of 2.77 eV, of which a film 500 nm thick on a mirror, with no reflection at its front, absorbs 3.1. With only the radiative loss of a perfect absorber with that gap, a film's efficiency would be 6.9%. That is as uncertain as the absorption near the edge.", "The shift exceeds the gap that it corrects, so the strength of the absorption near the edge is uncertain. Where that absorption is strong, the index is uncertain too, even at long wavelengths. In a magnet one shift for all transitions is crude, and those within an ion's own shell, which colour many such crystals, are missing. Its magnetic order, with its orbitals, has less symmetry than the given structure, and so adds to any difference between polarisations. Domains, or warmth, would average that part out. With Pb and Pu, spin–orbit coupling could lower the edge by anything from almost nothing to about 1.2 eV, and no value from this spectrum is corrected for that. If p, d or f levels of Pb and Pu form a band edge, spin–orbit coupling mixes them, which can brighten a weak or forbidden transition, though not one that parity forbids, and can shrink the spread between polarisations. r²SCAN misplaces the f levels of Pu, so the transitions from or to them are unreliable.", "The order of its spins splits polarisations that the given structure makes alike, so the spread of the onsets is unsure, and the birefringence may owe something to that order.", "The remaining notes are on the crystal's structure and ground state.", "The ground state's moments on plutonium are the spins alone, without the orbital moments that spin–orbit coupling brings. The real moments on plutonium, and their order, may be quite different, or they may vanish.", "In its magnetic order, a distortion strains the crystal by up to 1.9% and shifts atoms by up to 0.08 Å, which is averaged out in the structure that is given."]}, "run_times": {"this_property": ["HSE06 single point with band energies, 2 runs (36 atoms, 12 k-points, bands at 7 k-points, spin-polarised): 7.4 to 16 min each on 32 vCPUs.", "PBEsol+U single point, 2 runs (36 atoms, 4 k-points, spin-polarised): 57 to 79 s each on 4 vCPUs (Intel Xeon).", "PBEsol+U search for the lowest filling of the orbitals (36 atoms, 4 k-points, spin-polarised, light settings): 5.1 min on 4 vCPUs (Intel Xeon).", "r²SCAN single point with independent-particle optics, 2 runs (36 atoms, 60 k-points, spin-polarised): 3.1 min (1 k-point for the optics, 120 empty bands) and 1.9 h (196 empty bands, k·p interpolation between the k-points) on 16 vCPUs (Intel Xeon).", "Together these used 44 vCPU-hours."]}}